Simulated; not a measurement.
{"formula": "CuSeO4", "space_group": "Pnma", "property": "phonon spectrum", "method": {"name": "harmonic phonons by finite displacements in r²SCAN", "program": "The DFT code for the forces and phonopy 4.13 for the interpolation, with our own scripts for the force constants and sums", "known_error": "In our tests of r²SCAN on magnetic insulators, mostly with a U, the highest optical frequency at Γ, without any longitudinal shift, was typically 1% from the measured one and at worst 35% (17 crystals), and the entropy, which lacks the spins' part, up to 22% too low (4)."}, "notes": ["The force constants are from frozen waves at 10 distinct wavevectors, on a superlattice that is at least 16 Å across.", "The LO–TO splitting is from Born charges and ε∞ found by perturbation theory with PBEsol+U, on the crystal as relaxed in PBEsol+U, with a U of 7 eV on Cu, so the longitudinal modes and the highest frequency are less sure than the rest.", "The optical frequencies at Γ are without the shift of the longitudinal modes.", "The sums over the modes are given whether or not the crystal survives to each temperature, and leave out anharmonicity, thermal expansion and the spins' part.", "An instability between the calculated wavevectors could be missed, as could a weak one to a uniform strain.", "The Debye temperature is that of a Debye spectrum with the same mean frequency, and can lie far from the usual one, which rests on the sound waves.", "The dispersion's lines are in the reciprocal axes of the conventional cell, and run from Γ up to the wave that doubles the primitive cell. A point with * is interpolated, which is least sure for the lowest branches, and can make a real mode imaginary. At ζ = 0 the longitudinal modes have their shift for that direction.", "Wavevectors q are in the reciprocal axes of the conventional cell.", "The remaining notes are on the crystal's structure and ground state.", "r²SCAN can choose the wrong magnetic order, or give one to a crystal that really has none."], "caution": "The crystal's structure or ground state is in some doubt; see the notes after the results.", "values": {"has_imaginary_modes": false, "highest_frequency_cm-1": 951, "optical_frequencies_at_gamma_cm-1": [63, 79, 85, 86, 87, 121, 123, 129, 134, 135, 139, 148, 155, 162, 162, 164, 169, 173, 178, 184, 199, 199, 210, 217, 217, 219, 240, 270, 286, 292, 299, 304, 331, 333, 351, 354, 357, 359, 368, 376, 377, 378, 389, 422, 425, 429, 430, 463, 479, 486, 500, 512, 546, 688, 709, 721, 753, 838, 843, 848, 849, 852, 862, 870, 878, 879, 889, 891, 898], "highest_longitudinal_frequency_at_gamma_cm-1": 951, "frequencies_at_zone_boundary_cm-1": {"q = (1/2, 0, 0)": [45, 45, 47, 47, 85, 85, 94, 94, 120, 120, 136, 136, 145, 145, 158, 158, 161, 161, 162, 162, 175, 175, 176, 176, 199, 199, 209, 209, 248, 248, 284, 284, 290, 290, 327, 327, 344, 344, 358, 358, 364, 364, 379, 379, 390, 390, 406, 406, 427, 427, 478, 478, 500, 500, 529, 529, 704, 704, 764, 764, 840, 840, 850, 850, 866, 866, 875, 875, 886, 886, 896, 896], "q = (0, 1/2, 0)": [58, 58, 67, 67, 83, 83, 104, 104, 108, 108, 112, 112, 122, 122, 137, 137, 152, 152, 171, 171, 190, 190, 192, 192, 210, 210, 223, 223, 251, 251, 258, 258, 308, 308, 312, 312, 352, 352, 354, 354, 364, 364, 365, 365, 391, 391, 412, 412, 446, 446, 454, 454, 522, 522, 529, 529, 699, 699, 734, 734, 842, 842, 842, 842, 871, 871, 881, 881, 891, 891, 894, 894], "q = (1/2, 1/2, 0)": [68, 68, 68, 68, 87, 87, 87, 87, 110, 110, 110, 110, 143, 143, 143, 143, 168, 168, 168, 168, 186, 186, 186, 186, 208, 208, 208, 208, 254, 254, 254, 254, 308, 308, 308, 308, 352, 352, 352, 352, 370, 370, 370, 370, 402, 402, 402, 402, 448, 448, 448, 448, 526, 526, 526, 526, 722, 722, 722, 722, 842, 842, 842, 842, 876, 876, 876, 876, 892, 892, 892, 892], "q = (1/2, 0, 1/2)": [69, 69, 72, 72, 96, 96, 109, 109, 115, 115, 122, 122, 138, 138, 145, 145, 147, 147, 171, 171, 186, 186, 193, 193, 200, 200, 205, 205, 234, 234, 278, 278, 286, 286, 327, 327, 330, 330, 362, 362, 366, 366, 370, 370, 388, 388, 430, 430, 438, 438, 473, 473, 493, 493, 534, 534, 705, 705, 719, 719, 845, 845, 848, 848, 852, 852, 866, 866, 896, 896, 932, 932], "q = (0, 0, 1/2)": [72, 72, 94, 94, 97, 97, 105, 105, 120, 120, 122, 122, 143, 143, 144, 144, 160, 160, 160, 160, 172, 172, 184, 184, 201, 201, 204, 204, 232, 232, 274, 274, 292, 292, 326, 326, 339, 339, 360, 360, 371, 371, 378, 378, 383, 383, 414, 414, 434, 434, 475, 475, 510, 510, 525, 525, 707, 707, 718, 718, 842, 842, 852, 852, 852, 852, 866, 866, 894, 894, 934, 934], "q = (0, 1/2, 1/2)": [80, 80, 90, 90, 97, 97, 101, 101, 119, 119, 125, 125, 139, 139, 143, 143, 150, 150, 157, 157, 171, 171, 176, 176, 213, 213, 217, 217, 245, 245, 248, 248, 307, 307, 314, 314, 345, 345, 346, 346, 370, 370, 371, 371, 391, 391, 418, 418, 450, 450, 455, 455, 513, 513, 524, 524, 707, 707, 717, 717, 843, 843, 844, 844, 860, 860, 866, 866, 909, 909, 912, 912], "q = (1/2, 1/2, 1/2)": [83, 83, 83, 83, 98, 98, 98, 98, 110, 110, 110, 110, 137, 137, 137, 137, 159, 159, 159, 159, 192, 192, 192, 192, 205, 205, 205, 205, 250, 250, 250, 250, 306, 306, 306, 306, 348, 348, 348, 348, 371, 371, 371, 371, 400, 400, 400, 400, 456, 456, 456, 456, 519, 519, 519, 519, 711, 711, 711, 711, 843, 843, 843, 843, 864, 864, 864, 864, 911, 911, 911, 911]}, "dispersion_cm-1": {"(ζ, 0, 0)": {"ζ = 0": [0, 0, 0, 64, 79, 85, 86, 87, 121, 123, 129, 134, 139, 148, 149, 155, 162, 162, 164, 169, 173, 178, 184, 199, 199, 210, 217, 219, 223, 247, 282, 286, 292, 299, 304, 331, 333, 351, 354, 357, 367, 368, 376, 377, 378, 389, 422, 425, 429, 430, 477, 479, 486, 500, 512, 546, 688, 721, 753, 772, 838, 843, 849, 852, 862, 870, 876, 878, 879, 889, 898, 898], "ζ = 1/4*": [23, 25, 53, 58, 69, 85, 85, 96, 113, 126, 137, 139, 143, 146, 148, 155, 161, 163, 168, 168, 171, 174, 182, 190, 190, 202, 215, 216, 237, 249, 282, 286, 289, 296, 313, 332, 337, 349, 356, 357, 366, 366, 378, 378, 379, 394, 414, 419, 424, 429, 477, 479, 491, 507, 513, 542, 693, 716, 757, 770, 838, 842, 849, 851, 863, 871, 871, 878, 881, 888, 897, 897], "ζ = 1/2": [45, 45, 47, 47, 85, 85, 94, 94, 120, 120, 136, 136, 145, 145, 158, 158, 161, 161, 162, 162, 175, 175, 176, 176, 199, 199, 209, 209, 248, 248, 284, 284, 290, 290, 327, 327, 344, 344, 358, 358, 364, 364, 379, 379, 390, 390, 406, 406, 427, 427, 478, 478, 500, 500, 529, 529, 704, 704, 764, 764, 840, 840, 850, 850, 866, 866, 875, 875, 886, 886, 896, 896]}, "(0, ζ, 0)": {"ζ = 0": [0, 0, 0, 63, 79, 86, 87, 89, 121, 123, 129, 134, 135, 139, 148, 155, 162, 162, 165, 169, 173, 178, 185, 199, 210, 212, 217, 217, 219, 240, 270, 286, 292, 299, 304, 333, 346, 351, 354, 357, 359, 368, 376, 377, 378, 389, 422, 425, 430, 437, 463, 479, 486, 500, 545, 546, 688, 709, 721, 753, 838, 843, 848, 852, 862, 870, 878, 879, 889, 891, 898, 898], "ζ = 1/4*": [30, 31, 53, 66, 78, 84, 95, 104, 113, 119, 124, 126, 129, 132, 135, 143, 152, 156, 170, 174, 175, 180, 202, 202, 209, 213, 215, 221, 233, 235, 266, 278, 300, 303, 307, 323, 351, 351, 354, 357, 359, 359, 372, 375, 384, 398, 407, 421, 438, 443, 457, 466, 506, 507, 539, 543, 691, 706, 724, 747, 839, 842, 845, 846, 867, 871, 878, 882, 889, 891, 896, 897], "ζ = 1/2": [58, 58, 67, 67, 83, 83, 104, 104, 108, 108, 112, 112, 122, 122, 137, 137, 152, 152, 171, 171, 190, 190, 192, 192, 210, 210, 223, 223, 251, 251, 258, 258, 308, 308, 312, 312, 352, 352, 354, 354, 364, 364, 365, 365, 391, 391, 412, 412, 446, 446, 454, 454, 522, 522, 529, 529, 699, 699, 734, 734, 842, 842, 842, 842, 871, 871, 881, 881, 891, 891, 894, 894]}, "(0, 0, ζ)": {"ζ = 0": [0, 0, 0, 63, 79, 85, 86, 87, 121, 123, 134, 135, 135, 139, 150, 162, 162, 164, 169, 173, 175, 178, 184, 199, 199, 210, 217, 217, 220, 240, 270, 286, 293, 299, 304, 331, 333, 351, 354, 357, 359, 376, 377, 378, 386, 389, 422, 425, 429, 430, 463, 486, 493, 500, 512, 546, 688, 709, 727, 753, 838, 848, 849, 852, 856, 862, 870, 878, 879, 891, 898, 951], "ζ = 1/4*": [42, 47, 68, 77, 85, 85, 99, 106, 111, 125, 129, 133, 140, 144, 153, 154, 154, 157, 165, 166, 174, 183, 183, 194, 195, 199, 208, 214, 226, 240, 273, 281, 293, 294, 311, 327, 343, 344, 348, 362, 364, 370, 377, 380, 385, 399, 408, 425, 427, 433, 465, 487, 493, 507, 516, 540, 693, 710, 722, 737, 839, 846, 850, 852, 854, 855, 867, 874, 886, 891, 917, 942], "ζ = 1/2": [72, 72, 94, 94, 97, 97, 105, 105, 120, 120, 122, 122, 143, 143, 144, 144, 160, 160, 160, 160, 172, 172, 184, 184, 201, 201, 204, 204, 232, 232, 274, 274, 292, 292, 326, 326, 339, 339, 360, 360, 371, 371, 378, 378, 383, 383, 414, 414, 434, 434, 475, 475, 510, 510, 525, 525, 707, 707, 718, 718, 842, 842, 852, 852, 852, 852, 866, 866, 894, 894, 934, 934]}}, "density_of_states": {"bin_width_cm-1": 50, "percent_of_modes": [1, 9, 12, 13, 7, 5, 7, 11, 6, 3, 5, 0, 0, 1, 5, 0, 5, 9, 3]}, "mean_frequency_cm-1": 387, "mean_frequency_by_element_cm-1": {"Cu": 190, "Se": 333, "O": 449}, "debye_temperature_of_the_mean_frequency_K": 742, "widest_gap_cm-1": 142, "branch_groups": [{"branches": 56, "range_cm-1": [0, 546], "kinetic_energy_percent": {"O": 61, "Cu": 21, "Se": 17}}, {"branches": 4, "range_cm-1": [688, 772], "kinetic_energy_percent": {"O": 85, "Se": 15}}, {"branches": 12, "range_cm-1": [838, 951], "kinetic_energy_percent": {"O": 85, "Se": 14}}], "zero_point_energy_meV_per_atom": 71.9, "vibrational_free_energy_meV_per_atom": {"50 K": 72, "100 K": 70, "200 K": 60, "298 K": 42, "600 K": -46, "1000 K": -217}, "vibrational_entropy_J_per_K_mol_atoms": {"50 K": 1.6, "100 K": 5.6, "200 K": 13.7, "298 K": 20.3, "600 K": 34.8, "1000 K": 46.8}, "isochoric_heat_capacity_J_per_K_mol_atoms": {"50 K": 3.5, "100 K": 8.5, "200 K": 14.8, "298 K": 18.4, "600 K": 22.6, "1000 K": 24.0}, "isochoric_specific_heat_at_298_K_J_per_g_K": 0.533, "mean_on_site_force_constant_N_per_m": {"Cu": 187, "Se": 870, "O": 259}, "rms_displacement_along_one_axis_at_298_K_Å": {"Cu": 0.096, "Se": 0.079, "O": 0.106}, "rms_displacement_along_one_axis_at_0_K_Å": {"Cu": 0.045, "Se": 0.036, "O": 0.062}, "rms_displacement_by_axis_at_298_K_Å": {"Cu": {"a": 0.092, "b": 0.089, "c": 0.105}, "Se": {"a": 0.072, "b": 0.083, "c": 0.081}, "O": {"a": 0.108, "b": 0.1, "c": 0.111}}}, "structure": {"cell": {"a": 8.811, "b": 6.752, "c": 5.002}, "sites": [["Cu", "4a", 0, 0, 0], ["Se", "4c", 0.1848, 0.25, 0.4473], ["O", "4c", 0.1267, 0.25, 0.7553], ["O", "4c", 0.3773, 0.25, 0.4209], ["O", "8d", 0.1323, 0.0444, 0.2959]], "relaxed_in": "r²SCAN", "starting_structure": "a calculated one from the Materials Project"}, "ground_state": {"method": "r²SCAN", "program": "dft", "energy_above_hull_meV_per_atom": 0, "magnetic_order": "antiferromagnetic"}, "notes_on_the_results": {"notes": ["The zone's boundary is listed only where a wave doubles the cell. The softest mode there has 36% of its kinetic energy on Se, 34% on O and 30% on Cu, and moves the atoms mostly along c. O moves furthest.", "The forces are those of its calculated antiferromagnetic order at 0 K.", "The remaining notes are on the crystal's structure and ground state.", "Without a U, the gap in r²SCAN of a compound with moments on an open d shell can be several times too narrow."]}, "run_times": {"this_property": ["r²SCAN single point, 134 runs (spin-polarised): from 32 s (24 atoms, 128 k-points) to 8.5 min (96 atoms, 32 k-points) on 16 vCPUs (Intel Xeon), summing to 7.4 h.", "PBEsol+U single point, 4 runs (24 atoms, spin-polarised): from 18 s to 28 s (both of those: 36 k-points) on 4 vCPUs (AMD EPYC), summing to 83 s.", "PBEsol+U single point (24 atoms, 120 k-points, spin-polarised): 21 s on 16 vCPUs (AMD EPYC).", "PBEsol+U search for the lowest filling of the orbitals, 2 runs (24 atoms, 12 k-points, spin-polarised, light settings): 13 to 63 s each on 4 vCPUs (AMD EPYC).", "PBEsol+U relaxation (24 atoms, 36 k-points, spin-polarised, 6 steps): 17 s on 16 vCPUs (AMD EPYC).", "PBEsol+U single point with band energies, 3 runs (24 atoms, 120 k-points, spin-polarised): from 21 s (bands at 34 k-points) to 31 s (bands at 84 k-points) on 16 vCPUs (AMD EPYC), summing to 80 s.", "PBEsol+U DFPT permittivity and Born charges with their ground state (24 atoms, 48 k-points, 192-point k-mesh for the field's response in a reduced basis, spin-polarised): 5.5 min on 16 vCPUs (AMD EPYC).", "phonopy, phonon spectrum and thermal properties from given force constants (24 atoms): 4 s on 4 vCPUs (AMD EPYC).", "phonopy, phonon density of states from given force constants (24 atoms): 2 s on 4 vCPUs (AMD EPYC).", "phonopy, phonon dispersion from given force constants (24 atoms): 2 s on 4 vCPUs (AMD EPYC).", "Together these used 120 vCPU-hours."]}}